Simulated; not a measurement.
{"material": "amorphous Nb₀.₉Er₀.₁O₁.₇₅N₀.₄₄ on 4H-SiC", "family": "amorphous insulators on GaN and silicon carbide", "design": {"channel": "4H-SiC", "host": "Nb", "guest": "Er", "share": 0.1, "nitrogen": 0.2}, "what": "one periodic stack of amorphous Nb₀.₉Er₀.₁O₁.₇₅N₀.₄₄ and 4H-SiC(0001), with two interfaces", "formula": "Er3Nb27C120H24N16O60Si120", "method": "Quenched from the melt with the learned potential PET-MAD, and partly relaxed in r²SCAN (our DFT code) with the channel's inner planes held. The barriers use this stack's line-up, HSE06 edges for the channel, and dielectric-dependent PBE0 edges for the vibrating glass. The channel is two mirrored halves, whose backs are capped with hydrogen and face each other across a gap.", "check_against_measurements": {"summary": "Barriers for holes were compared with 18 photoemission values from three groups, mostly of simple oxides on GaN. A change of insulator within one group's values was 0.63 eV off, against 1.03 eV for predicting no change, but among the metal oxides alone it was hardly better than predicting no change. Barriers for electrons failed the same check (1.6 eV off, no better than no change), and oxynitrides, the interface's own dipole and the other properties are unchecked.", "properties": {"barrier for holes": {"bar": "missed, with an error in a change of 0.63 eV, where 0.5 was allowed and predicting no change gives 1.03", "least_change_taken_as_resolved": "0.65 eV"}}, "failed": {"barrier for electrons": "an error in a change of 1.63 eV, against a bar of 0.50 and 1.60 for predicting no change"}}, "known_limit": "Against 12 measured cases on GaN and SiC, ten of this method's conduction edges were within about 0.8 eV, as often high as low. MgO's was about 3 eV too low, and that of an oxide of Al and Ti 1.5 eV too high. So a change in the barrier for electrons between insulators was no better than predicting none. Where our DFT code holds a lanthanide's 4f shell in the core, it uses pslibrary's PAW files with an added f projector. That projector was set by agreement with VASP, so a repeat in VASP isn't wholly independent.", "caveats": ["The learned potential treated Er as Y. DFT has Er with its 4f shell in the core, so the edges leave out any 4f levels.", "By our own rule, a cell is partly crystallised if its cations' strongest Bragg peak is over half a perfect crystal's. Glassy ones have 0.15 to 0.4 of it, and some lie between.", "The hybrid's gaps of these glasses can miss those of real films by about 2 eV either way. Silica's is 9.9 eV against a measured 8.9 (Afanas'ev and Stesmans, 2000), and MgO's barriers on GaN are 2.3 eV for holes and 0.1 for electrons, against a measured 1.2 and 2.8 (Supardan and colleagues, 2019)."], "quench_ps": 13.8, "partly_crystallised": false, "strongest_bragg_peak_of_the_cations": 0.345, "barriers_ev": {"electrons": -0.367, "holes": 1.044}, "r2scan_gap_at_one_k_point_ev": 1.516, "largest_force_left_ev_angstrom": 0.554, "structure_from_learned_potential": {"lattice_angstrom": [[9.228, 5.328, 0.0], [-9.228, 5.328, 0.0], [0.0, 0.0, 47.497]], "sites_fractional": [["Si", 0.9982, 0.503, 0.5769], ["Si", 0.17, 0.8341, 0.5778], ["Si", 0.0037, 0.0065, 0.5775], ["Si", 0.1643, 0.3364, 0.5751], ["Si", 0.3331, 0.6686, 0.5744], ["Si", 0.3336, 0.171, 0.5778], ["Si", 0.4973, 0.5065, 0.5779], ["Si", 0.6726, 0.8376, 0.5763], ["Si", 0.5012, 0.0011, 0.5764], ["Si", 0.6698, 0.3378, 0.578], ["Si", 0.8313, 0.6673, 0.5769], ["Si", 0.8313, 0.1682, 0.5773], ["C", 0.1654, 0.6679, 0.5633], ["C", 0.3343, 0.0039, 0.5648], ["C", 0.1681, 0.17, 0.5637], ["C", 0.3316, 0.501, 0.5627], ["C", 0.503, 0.8355, 0.5632], ["C", 0.5006, 0.338, 0.5657], ["C", 0.6659, 0.6683, 0.5637], ["C", 0.8377, 0.0052, 0.5636], ["C", 0.6661, 0.169, 0.5637], ["C", 0.8335, 0.5036, 0.5634], ["C", 0.0017, 0.8367, 0.5652], ["C", 0.9971, 0.335, 0.5637], ["Si", 0.1658, 0.6667, 0.5237], ["Si", 0.3334, 0.0009, 0.5244], ["Si", 0.1668, 0.1668, 0.5238], ["Si", 0.3332, 0.4999, 0.5234], ["Si", 0.5009, 0.8339, 0.5236], ["Si", 0.5002, 0.3342, 0.5248], ["Si", 0.6662, 0.6666, 0.524], ["Si", 0.8342, 0.0011, 0.5239], ["Si", 0.6667, 0.1671, 0.5241], ["Si", 0.8333, 0.5006, 0.524], ["Si", 0.0003, 0.8339, 0.5245], ["Si", 0.999, 0.3334, 0.5239], ["C", 0.1667, 0.5, 0.5108], ["C", 0.3333, 0.8333, 0.5108], ["C", 0.1667, 1.0, 0.5108], ["C", 0.3333, 0.3333, 0.5108], ["C", 0.5, 0.6667, 0.5108], ["C", 0.5, 0.1667, 0.5108], ["C", 0.6667, 0.5, 0.5108], ["C", 0.8333, 0.8333, 0.5108], ["C", 0.6667, 1.0, 0.5108], ["C", 0.8333, 0.3333, 0.5108], ["C", 0.0, 0.6667, 0.5108], ["C", 0.0, 0.1667, 0.5108], ["Si", 0.1667, 0.5, 0.4709], ["Si", 0.3333, 0.8333, 0.4709], ["Si", 0.1667, 1.0, 0.4709], ["Si", 0.3333, 0.3333, 0.4709], ["Si", 0.5, 0.6667, 0.4709], ["Si", 0.5, 0.1667, 0.4709], ["Si", 0.6667, 0.5, 0.4709], ["Si", 0.8333, 0.8333, 0.4709], ["Si", 0.6667, 1.0, 0.4709], ["Si", 0.8333, 0.3333, 0.4709], ["Si", 0.0, 0.6667, 0.4709], ["Si", 0.0, 0.1667, 0.4709], ["C", 0.1667, 0.6667, 0.4577], ["C", 0.3333, 0.0, 0.4577], ["C", 0.1667, 0.1667, 0.4577], ["C", 0.3333, 0.5, 0.4577], ["C", 0.5, 0.8333, 0.4577], ["C", 0.5, 0.3333, 0.4577], ["C", 0.6667, 0.6667, 0.4577], ["C", 0.8333, 0.0, 0.4577], ["C", 0.6667, 0.1667, 0.4577], ["C", 0.8333, 0.5, 0.4577], ["C", 0.0, 0.8333, 0.4577], ["C", 0.0, 0.3333, 0.4577], ["Si", 0.1667, 0.6667, 0.4179], ["Si", 0.3333, 0.0, 0.4179], ["Si", 0.1667, 0.1667, 0.4179], ["Si", 0.3333, 0.5, 0.4179], ["Si", 0.5, 0.8333, 0.4179], ["Si", 0.5, 0.3333, 0.4179], ["Si", 0.6667, 0.6667, 0.4179], ["Si", 0.8333, 0.0, 0.4179], ["Si", 0.6667, 0.1667, 0.4179], ["Si", 0.8333, 0.5, 0.4179], ["Si", 0.0, 0.8333, 0.4179], ["Si", 0.0, 0.3333, 0.4179], ["C", 1.0, 0.5, 0.4048], ["C", 0.1667, 0.8333, 0.4048], ["C", 0.0, 0.0, 0.4048], ["C", 0.1667, 0.3333, 0.4048], ["C", 0.3333, 0.6667, 0.4048], ["C", 0.3333, 0.1667, 0.4048], ["C", 0.5, 0.5, 0.4048], ["C", 0.6667, 0.8333, 0.4048], ["C", 0.5, 1.0, 0.4048], ["C", 0.6667, 0.3333, 0.4048], ["C", 0.8333, 0.6667, 0.4048], ["C", 0.8333, 0.1667, 0.4048], ["Si", 1.0, 0.5, 0.3649], ["Si", 0.1667, 0.8333, 0.3649], ["Si", 0.0, 0.0, 0.3649], ["Si", 0.1667, 0.3333, 0.3649], ["Si", 0.3333, 0.6667, 0.3649], ["Si", 0.3333, 0.1667, 0.3649], ["Si", 0.5, 0.5, 0.3649], ["Si", 0.6667, 0.8333, 0.3649], ["Si", 0.5, 1.0, 0.3649], ["Si", 0.6667, 0.3333, 0.3649], ["Si", 0.8333, 0.6667, 0.3649], ["Si", 0.8333, 0.1667, 0.3649], ["C", 0.1667, 0.6667, 0.3516], ["C", 0.3333, 0.0, 0.3516], ["C", 0.1667, 0.1667, 0.3516], ["C", 0.3333, 0.5, 0.3516], ["C", 0.5, 0.8333, 0.3516], ["C", 0.5, 0.3333, 0.3516], ["C", 0.6667, 0.6667, 0.3516], ["C", 0.8333, 0.0, 0.3516], ["C", 0.6667, 0.1667, 0.3516], ["C", 0.8333, 0.5, 0.3516], ["C", 0.0, 0.8333, 0.3516], ["C", 0.0, 0.3333, 0.3516], ["H", 0.1667, 0.6667, 0.3291], ["H", 0.3333, 0.0, 0.3291], ["H", 0.1667, 0.1667, 0.3291], ["H", 0.3333, 0.5, 0.3291], ["H", 0.5, 0.8333, 0.3291], ["H", 0.5, 0.3333, 0.3291], ["H", 0.6667, 0.6667, 0.3291], ["H", 0.8333, 0.0, 0.3291], ["H", 0.6667, 0.1667, 0.3291], ["H", 0.8333, 0.5, 0.3291], ["H", 0.0, 0.8333, 0.3291], ["H", 0.0, 0.3333, 0.3291], ["Si", 0.0006, 0.5035, 0.9993], ["Si", 0.1639, 0.8353, 0.9998], ["Si", 0.9982, 0.0043, 0.999], ["Si", 0.1675, 0.3364, 0.0005], ["Si", 0.3335, 0.6739, 0.0008], ["Si", 0.3337, 0.1662, 0.9982], ["Si", 0.5002, 0.5043, 0.999], ["Si", 0.6677, 0.8389, 0.0006], ["Si", 0.5017, 0.0026, 0.0018], ["Si", 0.6675, 0.3345, 0.9984], ["Si", 0.8301, 0.6672, 0.9996], ["Si", 0.8339, 0.1699, 0.0005], ["C", 0.1666, 0.6709, 0.0132], ["C", 0.3322, 0.0013, 0.013], ["C", 0.1682, 0.1685, 0.0122], ["C", 0.3343, 0.5049, 0.0129], ["C", 0.5005, 0.8355, 0.0141], ["C", 0.4987, 0.3352, 0.0114], ["C", 0.6653, 0.6692, 0.0129], ["C", 0.8339, 0.0032, 0.0138], ["C", 0.6675, 0.1698, 0.0135], ["C", 0.8327, 0.5022, 0.013], ["C", 0.9976, 0.8357, 0.0123], ["C", 0.0011, 0.3364, 0.0132], ["Si", 0.1665, 0.6675, 0.053], ["Si", 0.3329, 0.0004, 0.0529], ["Si", 0.167, 0.1668, 0.0525], ["Si", 0.3338, 0.501, 0.0529], ["Si", 0.5001, 0.8335, 0.0535], ["Si", 0.4996, 0.3336, 0.0521], ["Si", 0.6664, 0.6667, 0.0528], ["Si", 0.8336, 0.0005, 0.0531], ["Si", 0.6671, 0.1676, 0.053], ["Si", 0.8331, 0.5003, 0.0526], ["Si", 0.9993, 0.8336, 0.0526], ["Si", 0.0001, 0.3338, 0.0529], ["C", 0.1667, 0.5, 0.0661], ["C", 0.3333, 0.8333, 0.0661], ["C", 0.1667, 1.0, 0.0661], ["C", 0.3333, 0.3333, 0.0661], ["C", 0.5, 0.6667, 0.0661], ["C", 0.5, 0.1667, 0.0661], ["C", 0.6667, 0.5, 0.0661], ["C", 0.8333, 0.8333, 0.0661], ["C", 0.6667, 1.0, 0.0661], ["C", 0.8333, 0.3333, 0.0661], ["C", 0.0, 0.6667, 0.0661], ["C", 0.0, 0.1667, 0.0661], ["Si", 0.1667, 0.5, 0.106], ["Si", 0.3333, 0.8333, 0.106], ["Si", 0.1667, 1.0, 0.106], ["Si", 0.3333, 0.3333, 0.106], ["Si", 0.5, 0.6667, 0.106], ["Si", 0.5, 0.1667, 0.106], ["Si", 0.6667, 0.5, 0.106], ["Si", 0.8333, 0.8333, 0.106], ["Si", 0.6667, 1.0, 0.106], ["Si", 0.8333, 0.3333, 0.106], ["Si", 0.0, 0.6667, 0.106], ["Si", 0.0, 0.1667, 0.106], ["C", 0.1667, 0.6667, 0.1193], ["C", 0.3333, 0.0, 0.1193], ["C", 0.1667, 0.1667, 0.1193], ["C", 0.3333, 0.5, 0.1193], ["C", 0.5, 0.8333, 0.1193], ["C", 0.5, 0.3333, 0.1193], ["C", 0.6667, 0.6667, 0.1193], ["C", 0.8333, 0.0, 0.1193], ["C", 0.6667, 0.1667, 0.1193], ["C", 0.8333, 0.5, 0.1193], ["C", 0.0, 0.8333, 0.1193], ["C", 0.0, 0.3333, 0.1193], ["Si", 0.1667, 0.6667, 0.159], ["Si", 0.3333, 0.0, 0.159], ["Si", 0.1667, 0.1667, 0.159], ["Si", 0.3333, 0.5, 0.159], ["Si", 0.5, 0.8333, 0.159], ["Si", 0.5, 0.3333, 0.159], ["Si", 0.6667, 0.6667, 0.159], ["Si", 0.8333, 0.0, 0.159], ["Si", 0.6667, 0.1667, 0.159], ["Si", 0.8333, 0.5, 0.159], ["Si", 0.0, 0.8333, 0.159], ["Si", 0.0, 0.3333, 0.159], ["C", 1.0, 0.5, 0.1722], ["C", 0.1667, 0.8333, 0.1722], ["C", 0.0, 0.0, 0.1722], ["C", 0.1667, 0.3333, 0.1722], ["C", 0.3333, 0.6667, 0.1722], ["C", 0.3333, 0.1667, 0.1722], ["C", 0.5, 0.5, 0.1722], ["C", 0.6667, 0.8333, 0.1722], ["C", 0.5, 1.0, 0.1722], ["C", 0.6667, 0.3333, 0.1722], ["C", 0.8333, 0.6667, 0.1722], ["C", 0.8333, 0.1667, 0.1722], ["Si", 1.0, 0.5, 0.212], ["Si", 0.1667, 0.8333, 0.212], ["Si", 0.0, 0.0, 0.212], ["Si", 0.1667, 0.3333, 0.212], ["Si", 0.3333, 0.6667, 0.212], ["Si", 0.3333, 0.1667, 0.212], ["Si", 0.5, 0.5, 0.212], ["Si", 0.6667, 0.8333, 0.212], ["Si", 0.5, 1.0, 0.212], ["Si", 0.6667, 0.3333, 0.212], ["Si", 0.8333, 0.6667, 0.212], ["Si", 0.8333, 0.1667, 0.212], ["C", 0.1667, 0.6667, 0.2253], ["C", 0.3333, 0.0, 0.2253], ["C", 0.1667, 0.1667, 0.2253], ["C", 0.3333, 0.5, 0.2253], ["C", 0.5, 0.8333, 0.2253], ["C", 0.5, 0.3333, 0.2253], ["C", 0.6667, 0.6667, 0.2253], ["C", 0.8333, 0.0, 0.2253], ["C", 0.6667, 0.1667, 0.2253], ["C", 0.8333, 0.5, 0.2253], ["C", 0.0, 0.8333, 0.2253], ["C", 0.0, 0.3333, 0.2253], ["H", 0.1667, 0.6667, 0.2478], ["H", 0.3333, 0.0, 0.2478], ["H", 0.1667, 0.1667, 0.2478], ["H", 0.3333, 0.5, 0.2478], ["H", 0.5, 0.8333, 0.2478], ["H", 0.5, 0.3333, 0.2478], ["H", 0.6667, 0.6667, 0.2478], ["H", 0.8333, 0.0, 0.2478], ["H", 0.6667, 0.1667, 0.2478], ["H", 0.8333, 0.5, 0.2478], ["H", 0.0, 0.8333, 0.2478], ["H", 0.0, 0.3333, 0.2478], ["O", 0.846, 0.9751, 0.8641], ["O", 0.1459, 0.2509, 0.8668], ["O", 0.0964, 0.1151, 0.6682], ["N", 0.9355, 0.9986, 0.779], ["N", 0.1154, 0.2304, 0.7343], ["O", 0.3009, 0.861, 0.7457], ["O", 0.6721, 0.3322, 0.9648], ["O", 0.8839, 0.5381, 0.6919], ["O", 0.8217, 0.6712, 0.6115], ["O", 0.9676, 0.4593, 0.9046], ["O", 0.5053, 0.6964, 0.9243], ["Nb", 0.7029, 0.2983, 0.7045], ["O", 0.6959, 0.5568, 0.9148], ["N", 0.0882, 0.9998, 0.8401], ["O", 0.3152, 0.176, 0.6132], ["Nb", 0.8835, 0.8273, 0.7561], ["Nb", 0.2501, 0.985, 0.9363], ["O", 0.5419, 0.4982, 0.821], ["Nb", 0.4962, 0.8794, 0.9361], ["O", 0.375, 0.9541, 0.6635], ["O", 0.9929, 0.0163, 0.9647], ["Nb", 0.2094, 0.3959, 0.7586], ["O", 0.2255, 0.6181, 0.6583], ["O", 0.6988, 0.2844, 0.6648], ["Nb", 0.95, 0.7411, 0.6922], ["Nb", 0.575, 0.9587, 0.8138], ["N", 0.2372, 0.4647, 0.9098], ["Nb", 0.5178, 0.5989, 0.7962], ["O", 0.8565, 0.2541, 0.8653], ["Nb", 0.108, 0.0788, 0.8029], ["Nb", 0.6551, 0.9788, 0.6323], ["O", 0.5207, 0.7477, 0.6548], ["Nb", 0.3781, 0.5847, 0.6395], ["O", 0.9819, 0.3588, 0.6624], ["O", 0.6915, 0.3445, 0.6114], ["Nb", 0.8641, 0.0492, 0.9382], ["O", 0.3288, 0.1441, 0.9632], ["Nb", 0.3599, 0.9318, 0.7089], ["Nb", 0.0592, 0.3774, 0.8871], ["O", 0.3123, 0.3904, 0.6569], ["Nb", 0.5946, 0.5526, 0.7348], ["O", 0.3336, 0.6671, 0.6086], ["O", 0.4987, 0.5195, 0.9635], ["Er", 0.0772, 0.5117, 0.6981], ["O", 0.4793, 0.5258, 0.6118], ["O", 0.7925, 0.6779, 0.7218], ["Nb", 0.652, 0.8436, 0.6961], ["Nb", 0.1976, 0.2208, 0.6362], ["O", 0.2152, 0.5302, 0.734], ["O", 0.8403, 0.1668, 0.9662], ["Nb", 0.8476, 0.3361, 0.6358], ["N", 0.1256, 0.6699, 0.8062], ["O", 0.8646, 0.308, 0.722], ["O", 0.1484, 0.0111, 0.907], ["O", 0.5088, 0.9905, 0.611], ["O", 0.0055, 0.5121, 0.9658], ["O", 0.5016, 0.9933, 0.9676], ["Nb", 0.1283, 0.5062, 0.8115], ["O", 0.7571, 0.9424, 0.7271], ["N", 0.6696, 0.0098, 0.9172], ["N", 0.006, 0.7649, 0.7681], ["O", 0.3365, 0.6842, 0.9651], ["O", 0.015, 0.0216, 0.613], ["O", 0.9871, 0.4921, 0.6114], ["O", 0.4727, 0.8436, 0.7036], ["Nb", 0.1416, 0.1048, 0.7084], ["O", 0.8128, 0.6604, 0.9648], ["N", 0.0115, 0.9193, 0.7186], ["O", 0.3106, 0.095, 0.7086], ["O", 0.1574, 0.8434, 0.9648], ["Er", 0.8362, 0.4817, 0.9378], ["O", 0.5337, 0.6347, 0.7074], ["O", 0.8215, 0.8584, 0.9205], ["N", 0.1567, 0.7683, 0.6946], ["Nb", 0.1988, 0.835, 0.7805], ["O", 0.5625, 0.1147, 0.7137], ["Nb", 0.7552, 0.071, 0.8782], ["O", 0.594, 0.0079, 0.8528], ["O", 0.7044, 0.0941, 0.789], ["O", 0.1831, 0.3516, 0.9659], ["N", 0.7896, 0.7898, 0.6716], ["O", 0.6093, 0.3905, 0.7226], ["Nb", 0.056, 0.0604, 0.8741], ["O", 0.1934, 0.274, 0.7973], ["O", 0.1885, 0.8263, 0.6117], ["O", 0.5846, 0.7891, 0.8125], ["Nb", 0.3173, 0.5134, 0.9437], ["O", 0.6702, 0.8482, 0.966], ["N", 0.36, 0.917, 0.9178], ["Nb", 0.6818, 0.6861, 0.9362], ["O", 0.3974, 0.9109, 0.8022], ["O", 0.4194, 0.4553, 0.7596], ["Er", 0.8627, 0.1482, 0.7561], ["O", 0.1177, 0.4781, 0.8508], ["O", 0.3109, 0.5611, 0.7943], ["Nb", 0.8777, 0.8306, 0.6367], ["O", 0.03, 0.3709, 0.7788], ["N", 0.6792, 0.6723, 0.7683], ["O", 0.1583, 0.3326, 0.6102], ["N", 0.8151, 0.1634, 0.6147], ["O", 0.2382, 0.0294, 0.7863], ["N", 0.7066, 0.8612, 0.6123], ["Nb", 0.2112, 0.7953, 0.6518], ["N", 0.0327, 0.8162, 0.6533], ["O", 0.7143, 0.0089, 0.6703], ["N", 0.9573, 0.1663, 0.9077]]}, "structure_after_r2scan": {"lattice_angstrom": [[9.228, 5.328, 0.0], [-9.228, 5.328, 0.0], [0.0, 0.0, 47.497]], "sites_fractional": [["Si", 0.9991, 0.5029, 0.5776], ["Si", 0.17, 0.8326, 0.5774], ["Si", 0.0012, 0.0023, 0.5765], ["Si", 0.1644, 0.3343, 0.5754], ["Si", 0.3325, 0.6678, 0.5767], ["Si", 0.3328, 0.1679, 0.5771], ["Si", 0.4971, 0.5021, 0.5773], ["Si", 0.668, 0.8362, 0.5772], ["Si", 0.5006, 0.0013, 0.5764], ["Si", 0.6708, 0.3368, 0.5783], ["Si", 0.8319, 0.6695, 0.5773], ["Si", 0.8309, 0.1665, 0.5769], ["C", 0.1661, 0.6661, 0.5637], ["C", 0.3336, 0.0022, 0.5643], ["C", 0.1671, 0.1683, 0.5634], ["C", 0.3312, 0.5008, 0.5634], ["C", 0.4997, 0.8337, 0.5637], ["C", 0.5008, 0.3351, 0.5654], ["C", 0.6648, 0.6675, 0.5641], ["C", 0.835, 0.002, 0.5637], ["C", 0.6661, 0.1683, 0.5635], ["C", 0.8342, 0.5042, 0.5641], ["C", 0.0022, 0.8352, 0.5646], ["C", 0.9978, 0.3347, 0.5641], ["Si", 0.1661, 0.6661, 0.524], ["Si", 0.3334, 0.0005, 0.5242], ["Si", 0.1667, 0.1667, 0.5237], ["Si", 0.3329, 0.5003, 0.5238], ["Si", 0.5, 0.8332, 0.524], ["Si", 0.5004, 0.3335, 0.5246], ["Si", 0.6661, 0.6667, 0.5242], ["Si", 0.8335, 0.0004, 0.5239], ["Si", 0.6667, 0.1671, 0.5241], ["Si", 0.8336, 0.5009, 0.5243], ["Si", 0.0004, 0.8334, 0.5243], ["Si", 0.9992, 0.3336, 0.524], ["C", 0.1667, 0.5, 0.5108], ["C", 0.3333, 0.8333, 0.5108], ["C", 0.1667, 1.0, 0.5108], ["C", 0.3333, 0.3333, 0.5108], ["C", 0.5, 0.6667, 0.5108], ["C", 0.5, 0.1667, 0.5108], ["C", 0.6667, 0.5, 0.5108], ["C", 0.8333, 0.8333, 0.5108], ["C", 0.6667, 1.0, 0.5108], ["C", 0.8333, 0.3333, 0.5108], ["C", 0.0, 0.6667, 0.5108], ["C", 0.0, 0.1667, 0.5108], ["Si", 0.1667, 0.5, 0.4709], ["Si", 0.3333, 0.8333, 0.4709], ["Si", 0.1667, 1.0, 0.4709], ["Si", 0.3333, 0.3333, 0.4709], ["Si", 0.5, 0.6667, 0.4709], ["Si", 0.5, 0.1667, 0.4709], ["Si", 0.6667, 0.5, 0.4709], ["Si", 0.8333, 0.8333, 0.4709], ["Si", 0.6667, 1.0, 0.4709], ["Si", 0.8333, 0.3333, 0.4709], ["Si", 0.0, 0.6667, 0.4709], ["Si", 0.0, 0.1667, 0.4709], ["C", 0.1667, 0.6667, 0.4577], ["C", 0.3333, 0.0, 0.4577], ["C", 0.1667, 0.1667, 0.4577], ["C", 0.3333, 0.5, 0.4577], ["C", 0.5, 0.8333, 0.4577], ["C", 0.5, 0.3333, 0.4577], ["C", 0.6667, 0.6667, 0.4577], ["C", 0.8333, 0.0, 0.4577], ["C", 0.6667, 0.1667, 0.4577], ["C", 0.8333, 0.5, 0.4577], ["C", 0.0, 0.8333, 0.4577], ["C", 0.0, 0.3333, 0.4577], ["Si", 0.1667, 0.6667, 0.4179], ["Si", 0.3333, 0.0, 0.4179], ["Si", 0.1667, 0.1667, 0.4179], ["Si", 0.3333, 0.5, 0.4179], ["Si", 0.5, 0.8333, 0.4179], ["Si", 0.5, 0.3333, 0.4179], ["Si", 0.6667, 0.6667, 0.4179], ["Si", 0.8333, 0.0, 0.4179], ["Si", 0.6667, 0.1667, 0.4179], ["Si", 0.8333, 0.5, 0.4179], ["Si", 0.0, 0.8333, 0.4179], ["Si", 0.0, 0.3333, 0.4179], ["C", 1.0, 0.5, 0.4048], ["C", 0.1667, 0.8333, 0.4048], ["C", 0.0, 0.0, 0.4048], ["C", 0.1667, 0.3333, 0.4048], ["C", 0.3333, 0.6667, 0.4048], ["C", 0.3333, 0.1667, 0.4048], ["C", 0.5, 0.5, 0.4048], ["C", 0.6667, 0.8333, 0.4048], ["C", 0.5, 1.0, 0.4048], ["C", 0.6667, 0.3333, 0.4048], ["C", 0.8333, 0.6667, 0.4048], ["C", 0.8333, 0.1667, 0.4048], ["Si", 1.0, 0.5, 0.3649], ["Si", 0.1667, 0.8333, 0.3649], ["Si", 0.0, 0.0, 0.3649], ["Si", 0.1667, 0.3333, 0.3649], ["Si", 0.3333, 0.6667, 0.3649], ["Si", 0.3333, 0.1667, 0.3649], ["Si", 0.5, 0.5, 0.3649], ["Si", 0.6667, 0.8333, 0.3649], ["Si", 0.5, 1.0, 0.3649], ["Si", 0.6667, 0.3333, 0.3649], ["Si", 0.8333, 0.6667, 0.3649], ["Si", 0.8333, 0.1667, 0.3649], ["C", 0.1667, 0.6667, 0.3516], ["C", 0.3333, 0.0, 0.3516], ["C", 0.1667, 0.1667, 0.3516], ["C", 0.3333, 0.5, 0.3516], ["C", 0.5, 0.8333, 0.3516], ["C", 0.5, 0.3333, 0.3516], ["C", 0.6667, 0.6667, 0.3516], ["C", 0.8333, 0.0, 0.3516], ["C", 0.6667, 0.1667, 0.3516], ["C", 0.8333, 0.5, 0.3516], ["C", 0.0, 0.8333, 0.3516], ["C", 0.0, 0.3333, 0.3516], ["H", 0.1667, 0.6667, 0.3291], ["H", 0.3333, 0.0, 0.3291], ["H", 0.1667, 0.1667, 0.3291], ["H", 0.3333, 0.5, 0.3291], ["H", 0.5, 0.8333, 0.3291], ["H", 0.5, 0.3333, 0.3291], ["H", 0.6667, 0.6667, 0.3291], ["H", 0.8333, 0.0, 0.3291], ["H", 0.6667, 0.1667, 0.3291], ["H", 0.8333, 0.5, 0.3291], ["H", 0.0, 0.8333, 0.3291], ["H", 0.0, 0.3333, 0.3291], ["Si", 0.9995, 0.502, 0.9993], ["Si", 0.1628, 0.833, 0.9999], ["Si", 0.9976, 0.0019, 0.9992], ["Si", 0.1673, 0.335, 0.0004], ["Si", 0.3322, 0.671, 0.0008], ["Si", 0.3333, 0.1637, 0.9981], ["Si", 0.4991, 0.5015, 0.9992], ["Si", 0.6669, 0.8362, 0.0006], ["Si", 0.5019, 0.0005, 0.0017], ["Si", 0.6674, 0.3326, 0.9985], ["Si", 0.8294, 0.6647, 0.9998], ["Si", 0.8335, 0.1675, 0.0004], ["C", 0.1658, 0.6689, 0.0131], ["C", 0.3321, 0.9992, 0.0128], ["C", 0.1679, 0.1669, 0.012], ["C", 0.3338, 0.503, 0.013], ["C", 0.4997, 0.8331, 0.014], ["C", 0.4983, 0.3329, 0.0113], ["C", 0.6648, 0.6671, 0.0129], ["C", 0.8332, 0.0011, 0.0137], ["C", 0.6674, 0.168, 0.0135], ["C", 0.8321, 0.5003, 0.0131], ["C", 0.9969, 0.8337, 0.0123], ["C", 0.0006, 0.3348, 0.0129], ["Si", 0.1663, 0.6671, 0.0529], ["Si", 0.3328, 0.9999, 0.0528], ["Si", 0.167, 0.1665, 0.0524], ["Si", 0.3337, 0.5007, 0.0529], ["Si", 0.4999, 0.8329, 0.0534], ["Si", 0.4995, 0.3331, 0.0521], ["Si", 0.6662, 0.6664, 0.0528], ["Si", 0.8334, 0.0001, 0.0531], ["Si", 0.6672, 0.1673, 0.053], ["Si", 0.833, 0.4999, 0.0526], ["Si", 0.9991, 0.8331, 0.0526], ["Si", 0.9999, 0.3335, 0.0527], ["C", 0.1667, 0.5, 0.0661], ["C", 0.3333, 0.8333, 0.0661], ["C", 0.1667, 1.0, 0.0661], ["C", 0.3333, 0.3333, 0.0661], ["C", 0.5, 0.6667, 0.0661], ["C", 0.5, 0.1667, 0.0661], ["C", 0.6667, 0.5, 0.0661], ["C", 0.8333, 0.8333, 0.0661], ["C", 0.6667, 1.0, 0.0661], ["C", 0.8333, 0.3333, 0.0661], ["C", 0.0, 0.6667, 0.0661], ["C", 0.0, 0.1667, 0.0661], ["Si", 0.1667, 0.5, 0.106], ["Si", 0.3333, 0.8333, 0.106], ["Si", 0.1667, 1.0, 0.106], ["Si", 0.3333, 0.3333, 0.106], ["Si", 0.5, 0.6667, 0.106], ["Si", 0.5, 0.1667, 0.106], ["Si", 0.6667, 0.5, 0.106], ["Si", 0.8333, 0.8333, 0.106], ["Si", 0.6667, 1.0, 0.106], ["Si", 0.8333, 0.3333, 0.106], ["Si", 0.0, 0.6667, 0.106], ["Si", 0.0, 0.1667, 0.106], ["C", 0.1667, 0.6667, 0.1193], ["C", 0.3333, 0.0, 0.1193], ["C", 0.1667, 0.1667, 0.1193], ["C", 0.3333, 0.5, 0.1193], ["C", 0.5, 0.8333, 0.1193], ["C", 0.5, 0.3333, 0.1193], ["C", 0.6667, 0.6667, 0.1193], ["C", 0.8333, 0.0, 0.1193], ["C", 0.6667, 0.1667, 0.1193], ["C", 0.8333, 0.5, 0.1193], ["C", 0.0, 0.8333, 0.1193], ["C", 0.0, 0.3333, 0.1193], ["Si", 0.1667, 0.6667, 0.159], ["Si", 0.3333, 0.0, 0.159], ["Si", 0.1667, 0.1667, 0.159], ["Si", 0.3333, 0.5, 0.159], ["Si", 0.5, 0.8333, 0.159], ["Si", 0.5, 0.3333, 0.159], ["Si", 0.6667, 0.6667, 0.159], ["Si", 0.8333, 0.0, 0.159], ["Si", 0.6667, 0.1667, 0.159], ["Si", 0.8333, 0.5, 0.159], ["Si", 0.0, 0.8333, 0.159], ["Si", 0.0, 0.3333, 0.159], ["C", 1.0, 0.5, 0.1722], ["C", 0.1667, 0.8333, 0.1722], ["C", 0.0, 0.0, 0.1722], ["C", 0.1667, 0.3333, 0.1722], ["C", 0.3333, 0.6667, 0.1722], ["C", 0.3333, 0.1667, 0.1722], ["C", 0.5, 0.5, 0.1722], ["C", 0.6667, 0.8333, 0.1722], ["C", 0.5, 1.0, 0.1722], ["C", 0.6667, 0.3333, 0.1722], ["C", 0.8333, 0.6667, 0.1722], ["C", 0.8333, 0.1667, 0.1722], ["Si", 1.0, 0.5, 0.212], ["Si", 0.1667, 0.8333, 0.212], ["Si", 0.0, 0.0, 0.212], ["Si", 0.1667, 0.3333, 0.212], ["Si", 0.3333, 0.6667, 0.212], ["Si", 0.3333, 0.1667, 0.212], ["Si", 0.5, 0.5, 0.212], ["Si", 0.6667, 0.8333, 0.212], ["Si", 0.5, 1.0, 0.212], ["Si", 0.6667, 0.3333, 0.212], ["Si", 0.8333, 0.6667, 0.212], ["Si", 0.8333, 0.1667, 0.212], ["C", 0.1667, 0.6667, 0.2253], ["C", 0.3333, 0.0, 0.2253], ["C", 0.1667, 0.1667, 0.2253], ["C", 0.3333, 0.5, 0.2253], ["C", 0.5, 0.8333, 0.2253], ["C", 0.5, 0.3333, 0.2253], ["C", 0.6667, 0.6667, 0.2253], ["C", 0.8333, 0.0, 0.2253], ["C", 0.6667, 0.1667, 0.2253], ["C", 0.8333, 0.5, 0.2253], ["C", 0.0, 0.8333, 0.2253], ["C", 0.0, 0.3333, 0.2253], ["H", 0.1667, 0.6667, 0.2478], ["H", 0.3333, 0.0, 0.2478], ["H", 0.1667, 0.1667, 0.2478], ["H", 0.3333, 0.5, 0.2478], ["H", 0.5, 0.8333, 0.2478], ["H", 0.5, 0.3333, 0.2478], ["H", 0.6667, 0.6667, 0.2478], ["H", 0.8333, 0.0, 0.2478], ["H", 0.6667, 0.1667, 0.2478], ["H", 0.8333, 0.5, 0.2478], ["H", 0.0, 0.8333, 0.2478], ["H", 0.0, 0.3333, 0.2478], ["O", 0.8438, 0.9554, 0.8649], ["O", 0.1399, 0.2339, 0.8653], ["O", 0.0727, 0.0605, 0.6643], ["N", 0.9154, 0.9694, 0.7769], ["N", 0.1301, 0.1909, 0.7307], ["O", 0.2879, 0.8337, 0.744], ["O", 0.6739, 0.3301, 0.9649], ["O", 0.878, 0.4946, 0.689], ["O", 0.8275, 0.687, 0.6115], ["O", 0.9548, 0.435, 0.9051], ["O", 0.5017, 0.6881, 0.9243], ["Nb", 0.6972, 0.2514, 0.7029], ["O", 0.6923, 0.5459, 0.9155], ["N", 0.0779, 0.9769, 0.8381], ["O", 0.3126, 0.166, 0.6126], ["Nb", 0.8813, 0.801, 0.7575], ["Nb", 0.2455, 0.9809, 0.9365], ["O", 0.5373, 0.4472, 0.8204], ["Nb", 0.495, 0.8743, 0.9365], ["O", 0.3747, 0.8974, 0.6607], ["O", 0.9925, 0.011, 0.9648], ["Nb", 0.2065, 0.3434, 0.7578], ["O", 0.2166, 0.5728, 0.659], ["O", 0.6881, 0.2329, 0.6626], ["Nb", 0.9432, 0.698, 0.6928], ["Nb", 0.5746, 0.9122, 0.8144], ["N", 0.2303, 0.456, 0.9093], ["Nb", 0.5139, 0.5533, 0.7969], ["O", 0.848, 0.235, 0.8646], ["Nb", 0.0998, 0.016, 0.7994], ["Nb", 0.6536, 0.9898, 0.6329], ["O", 0.5132, 0.6867, 0.6585], ["Nb", 0.3709, 0.5481, 0.6398], ["O", 0.9748, 0.3268, 0.6619], ["O", 0.6952, 0.3437, 0.6119], ["Nb", 0.8626, 0.0405, 0.9386], ["O", 0.3289, 0.141, 0.963], ["Nb", 0.3482, 0.8834, 0.7063], ["Nb", 0.0513, 0.3609, 0.8867], ["O", 0.2992, 0.3511, 0.658], ["Nb", 0.6004, 0.5101, 0.7361], ["O", 0.3302, 0.6639, 0.6116], ["O", 0.4968, 0.5149, 0.9639], ["Er", 0.073, 0.4711, 0.6979], ["O", 0.4768, 0.5079, 0.6114], ["O", 0.8041, 0.6326, 0.7244], ["Nb", 0.6471, 0.8063, 0.6961], ["Nb", 0.1845, 0.1945, 0.6348], ["O", 0.1985, 0.4784, 0.7347], ["O", 0.8405, 0.1615, 0.9659], ["Nb", 0.8499, 0.3311, 0.6357], ["N", 0.1166, 0.6228, 0.7993], ["O", 0.8608, 0.2689, 0.7209], ["O", 0.1438, 0.0008, 0.906], ["O", 0.5069, 0.998, 0.6109], ["O", 0.0022, 0.5113, 0.9657], ["O", 0.5071, 0.9911, 0.9677], ["Nb", 0.1182, 0.4626, 0.8096], ["O", 0.7539, 0.9072, 0.7267], ["N", 0.6689, 0.0008, 0.917], ["N", 0.0241, 0.7956, 0.7784], ["O", 0.3338, 0.6792, 0.9651], ["O", 0.0113, 0.0137, 0.6119], ["O", 0.9953, 0.4966, 0.6125], ["O", 0.4607, 0.7944, 0.7049], ["Nb", 0.1378, 0.0579, 0.705], ["O", 0.8109, 0.6543, 0.965], ["N", 0.0144, 0.8783, 0.7196], ["O", 0.3094, 0.0528, 0.7022], ["O", 0.1538, 0.8389, 0.9648], ["Er", 0.8345, 0.4748, 0.9379], ["O", 0.5481, 0.601, 0.7096], ["O", 0.8191, 0.8487, 0.9215], ["N", 0.1523, 0.7239, 0.6928], ["Nb", 0.2162, 0.8145, 0.7814], ["O", 0.5588, 0.069, 0.7121], ["Nb", 0.7533, 0.054, 0.8784], ["O", 0.5923, 0.9734, 0.852], ["O", 0.6897, 0.0496, 0.7886], ["O", 0.1841, 0.3519, 0.9658], ["N", 0.7976, 0.7628, 0.6741], ["O", 0.6138, 0.3466, 0.7228], ["Nb", 0.0532, 0.0452, 0.8729], ["O", 0.1839, 0.2155, 0.7928], ["O", 0.1892, 0.8244, 0.6111], ["O", 0.5884, 0.7445, 0.8136], ["Nb", 0.316, 0.5103, 0.943], ["O", 0.6683, 0.8424, 0.966], ["N", 0.357, 0.9114, 0.9193], ["Nb", 0.6776, 0.6758, 0.9367], ["O", 0.391, 0.8493, 0.8035], ["O", 0.4205, 0.4171, 0.7592], ["Er", 0.8477, 0.1114, 0.7563], ["O", 0.1046, 0.4558, 0.8493], ["O", 0.3046, 0.5077, 0.7959], ["Nb", 0.9031, 0.8314, 0.6406], ["O", 0.0223, 0.3186, 0.7782], ["N", 0.681, 0.6292, 0.7695], ["O", 0.162, 0.3266, 0.6107], ["N", 0.8202, 0.1645, 0.6139], ["O", 0.2758, 0.0064, 0.7927], ["N", 0.684, 0.8614, 0.6133], ["Nb", 0.2074, 0.7473, 0.6475], ["N", 0.0338, 0.7779, 0.6533], ["O", 0.7011, 0.9674, 0.6705], ["N", 0.9568, 0.1542, 0.9073]]}, "definitions": "The barrier for holes is the channel's valence edge less the insulator's, and that for electrons is the insulator's conduction edge less the channel's. By our own rule, the glass's valence edge passes over one filled level for every 20 anions, which in oxides usually puts it 0.2 to 0.7 eV under the highest, and with nitrogen can put it further. Its conduction edge passes over up to as many empty levels that are spread over fewer than ten atoms.", "run_times": ["r²SCAN and HSE06 on the channel's crystal in our DFT code (8 atoms): 8 s on 16 vCPUs (Intel Xeon).", "melt, quench and vibrations of the glass with PET-MAD, 6 runs (102 atoms): 1,256 to 2,113 s each on 4 vCPUs (AMD EPYC).", "r²SCAN relaxation of the glass in our DFT code, 6 runs (102 atoms): 345 to 819 s each on 16 vCPUs (Intel Xeon).", "levels of the glass in our DFT code, once with HSE06 and twice with dielectric-dependent PBE0, 6 runs (102 atoms): 449 to 739 s each on 16 vCPUs (Intel Xeon).", "melt and quench of the insulator on the channel with PET-MAD, 10 runs (274 atoms): 526 to 1,353 s each on 16 vCPUs (AMD EPYC, Intel Xeon).", "r²SCAN relaxation of the stack in our DFT code, 10 runs (370 atoms): 293 to 1,108 s each on 16 vCPUs (Intel Xeon)."]}